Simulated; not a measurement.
{"formula": "SnP2O6", "space_group": "C2/c", "property": "electric field gradients and quadrupole couplings", "method": {"name": "r²SCAN", "program": "dft", "known_error": "In our tests on 74 crystals, 83 quadrupole couplings of various elements lay typically 10% from the measured ones, and within 25% four times in five, though small ones can be far off."}, "notes": ["The gradients are for atoms at rest. Vzz is the tensor's principal value of largest size. A coupling is the size of eQVzz/h, for the isotope's tabulated quadrupole moment Q (Stone, IAEA, INDC(NDS)-0833, 2021). A site's number counts its element's sites in the structure's order.", "Spin–orbit coupling is left out, which can move the gradients at and beside Sn. In our tests it moved some heavy elements' by next to nothing, and Bi's in Bi₂Se₃ by over half.", "The remaining notes are on the crystal's structure and ground state.", "The gap in r²SCAN is typically 20 to 30% too narrow, by our tests."], "caution": "The crystal's structure or ground state is in some doubt; see the notes after the results.", "values": {"sites": {"Sn1": {"Vzz_1e21_V_per_m2": -5.66, "asymmetry": 0.06}, "Sn2": {"Vzz_1e21_V_per_m2": -17.4, "asymmetry": 0.55}, "P1": {"Vzz_1e21_V_per_m2": -6.46, "asymmetry": 0.57}, "P2": {"Vzz_1e21_V_per_m2": -7.36, "asymmetry": 0.71}, "O1": {"Vzz_1e21_V_per_m2": 8.12, "asymmetry": 0.2, "Vzz_axis": "towards a neighbouring P", "isotope": "17O", "quadrupole_coupling_size_MHz": 5.02, "highest_NQR_line_MHz": 1.5}, "O2": {"Vzz_1e21_V_per_m2": 11.1, "asymmetry": 0.12, "Vzz_axis": "towards a neighbouring P", "isotope": "17O", "quadrupole_coupling_size_MHz": 6.88, "highest_NQR_line_MHz": 2.06}, "O3": {"Vzz_1e21_V_per_m2": 13.6, "asymmetry": 0.41, "Vzz_axis": "at 25° to its shortest bond (to P)", "isotope": "17O", "quadrupole_coupling_size_MHz": 8.42, "highest_NQR_line_MHz": 2.45}, "O4": {"Vzz_1e21_V_per_m2": 13.8, "asymmetry": 0.25, "Vzz_axis": "at 22° to its shortest bond (to P)", "isotope": "17O", "quadrupole_coupling_size_MHz": 8.57, "highest_NQR_line_MHz": 2.54}, "O5": {"Vzz_1e21_V_per_m2": 9.17, "asymmetry": 0.11, "Vzz_axis": "towards a neighbouring P", "isotope": "17O", "quadrupole_coupling_size_MHz": 5.68, "highest_NQR_line_MHz": 1.7}, "O6": {"Vzz_1e21_V_per_m2": 8.73, "asymmetry": 0.39, "Vzz_axis": "towards a neighbouring P", "isotope": "17O", "quadrupole_coupling_size_MHz": 5.41, "highest_NQR_line_MHz": 1.58}}}, "structure": {"cell": {"a": 13.459, "b": 9.277, "c": 11.206, "beta": 122.23}, "sites": [["Sn", "4c", 0.25, 0.25, 0], ["Sn", "4e", 0, 0.4957, 0.25], ["P", "8f", -0.0132, 0.2028, 0.4525], ["P", "8f", 0.1869, 0.0282, 0.6718], ["O", "8f", 0.0489, 0.2333, 0.9452], ["O", "8f", 0.0106, 0.3269, 0.3861], ["O", "8f", 0.1071, 0.101, 0.1728], ["O", "8f", 0.1017, 0.1046, 0.5223], ["O", "8f", 0.219, 0.1238, 0.7925], ["O", "8f", 0.2164, 0.4658, 0.8419]], "relaxed_in": "r²SCAN", "starting_structure": "a calculated one from the Materials Project"}, "ground_state": {"method": "r²SCAN", "program": "dft", "energy_above_hull_meV_per_atom": 69, "magnetic_order": "none"}, "notes_on_the_results": {"notes": ["By Löwdin's projections, O2's p orbital along the axis of Vzz holds 1.52 electrons, and the two across it 1.80 each on average; O3's p orbital along the axis of Vzz holds 1.47 electrons, and the two across it 1.80 each on average; O4's p orbital along the axis of Vzz holds 1.48 electrons, and the two across it 1.81 each on average. These counts move charge from anions to cations, so they compare only between sites with like neighbours, and to about 0.03 electron. In our tests such counts followed large changes of a gradient, but not always those of about 10%.", "The remaining notes are on the crystal's structure and ground state.", "The crystal's relaxation moved far from the starting structure.", "Another structure of this formula, one from the Materials Project in space group Pbca, lies 55 meV per atom below the crystal."]}, "run_times": {"this_property": ["r²SCAN single point with electric field gradients (36 atoms, 64 k-points): 21 s on 16 vCPUs (Intel Xeon).", "r²SCAN single point (36 atoms, 64 k-points): 58 s on 16 vCPUs (Intel Xeon).", "Together these used 21 vCPU-minutes."]}}